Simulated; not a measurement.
{"formula": "Li2ZnSnSe4", "space_group": "Pc", "property": "relaxed structure and ground state", "method": {"name": "r²SCAN+rVV10", "program": "dft", "spin_orbit_shift_from": {"band gap": "r²SCAN+rVV10+SOC", "formation energy": "r²SCAN+rVV10+SOC"}, "in_general": "The crystal is relaxed with density functional theory in a plane-wave PAW code, using r²SCAN+rVV10, with spin. That is r²SCAN, a meta-GGA functional, with the nonlocal rVV10 term for dispersion forces. DFT starts from a learned potential's guess (PET-MAD or PET-OMat) where that lies near the starting structure, and from the starting structure too where the guess goes far. A few collinear magnetic orders are tried wherever a moment survives, and the relaxation keeps the starting symmetry unless such an order lowers it. All this is at 0 K, for perfectly ordered crystals, without zero-point energy, spin–orbit coupling or a Hubbard U."}, "values": {"volume_Å3_per_atom": 24.43, "density_g_per_cm3": 4.37, "formation_energy_eV_per_atom": -0.933, "cohesive_energy_eV_per_atom": 3.33, "band_gap_eV": 2.06, "least_direct_gap_eV": 2.06, "formation_energy_with_spin_orbit_eV_per_atom": -0.931, "band_gap_with_spin_orbit_eV": 1.96, "magnetic_order": "none"}, "structure": {"cell": {"a": 6.695, "b": 7.026, "c": 10.668, "beta": 128.83}, "sites": [["Li", "2a", 0, 0.1599, 0], ["Li", "2a", 0.2533, 0.3347, 0.7552], ["Zn", "2a", 0.7468, 0.3255, 0.2507], ["Sn", "2a", 0.4991, 0.1723, 0.5027], ["Se", "2a", 0.1158, 0.1815, 0.499], ["Se", "2a", 0.3797, 0.3289, 0.2501], ["Se", "2a", 0.628, 0.1688, 0.0076], ["Se", "2a", 0.8713, 0.3447, 0.752]], "relaxed_in": "r²SCAN+rVV10", "starting_structure": "a measured one from the Crystallography Open Database", "before_relaxation": {"space_group": "Pc", "cell": {"a": 6.685, "b": 7.03, "c": 10.671, "beta": 128.74}, "sites": [["Li", "2a", 0, 0.159, 0], ["Li", "2a", 0.262, 0.3307, 0.766], ["Zn", "2a", 0.7396, 0.3249, 0.248], ["Sn", "2a", 0.4905, 0.1733, 0.4991], ["Se", "2a", 0.1115, 0.1819, 0.4969], ["Se", "2a", 0.3713, 0.329, 0.2493], ["Se", "2a", 0.6181, 0.165, 0.0036], ["Se", "2a", 0.8616, 0.343, 0.7473]]}}, "measured": ["Measured at an unlisted temperature: a = 6.685 Å, b = 7.030 Å, c = 10.671 Å and β = 128.74° (Zhang et al., Dalton Transactions, 2015; COD 7035178). The relaxed volume is 0.1% smaller. In the measured cell, the relaxed fractional coordinates put every atom within 0.11 Å of its measured place."], "notes_on_the_results": {"notes": ["Relaxed Li₂ZnSnSe₄: space group Pc, 16 atoms in the primitive cell, 24.43 Å³ per atom, 4.37 g/cm³", "Neighbours: Li1 and Li2 have 4 Se at 2.51 to 2.56 Å [LiSe₄ tetrahedron, angles 106 to 114°]. Zn has 4 Se (1 at 2.44, 2 at 2.45 and 1 at 2.46 Å) [ZnSe₄ tetrahedron, angles 106 to 114°]. Sn has 4 Se (1 at 2.53 and 3 at 2.54 Å) [SnSe₄ tetrahedron]. Se1, Se2, Se3 and Se4 have 1 Zn at 2.44 to 2.46 Å, 2 Li at 2.51 to 2.56 Å and 1 Sn at 2.53 to 2.54 Å. The shortest Li–Zn distance is 3.99 Å.", "Formation energy: −0.933 eV per atom, from bcc Li (space group Im-3m), hcp Zn (space group P6_3/mmc), grey Sn (space group Fd-3m) and trigonal Se (space group P3_121).", "Magnetism: no moments survive from a start with parallel spins.", "Band gap (r²SCAN+rVV10): 2.06 eV, direct, at Γ.", "Band gap in r²SCAN+rVV10, with spin–orbit coupling: 1.96 eV, against 2.06 eV without it. With it the gap is direct, or nearly so.", "In r²SCAN+rVV10 the coupling raises the formation energy by 0.002 eV per atom, to −0.931."]}, "run_times": {"this_calculation": ["r²SCAN+rVV10 single point, 2 runs (16 atoms): 13 s (36 k-points, spin-polarised) and 20 s (96 k-points) on 16 vCPUs.", "r²SCAN+rVV10 single point (16 atoms, 3×3×3 k-mesh): 10 s on 4 vCPUs (AMD EPYC).", "r²SCAN+rVV10 relaxation (16 atoms, 36 k-points, 6 steps): 12 s on 16 vCPUs (AMD EPYC).", "r²SCAN+rVV10 single point with band energies (16 atoms, 36 k-points, bands at 90 k-points): 14 s on 16 vCPUs (AMD EPYC).", "r²SCAN+rVV10 single point with band energies (16 atoms, 36 k-points, bands at 6 k-points): 40 s on 4 vCPUs (Intel Xeon).", "r²SCAN+rVV10+SOC single point with band energies (16 atoms, 3×3×3 k-mesh, bands at 12 k-points): 18 s on 16 vCPUs (AMD EPYC).", "Together these used 24 vCPU-minutes."]}}